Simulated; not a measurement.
{"formula": "C17H14Cl2N2O2", "space_group": "P-1", "property": "electric field gradients and quadrupole couplings", "method": {"name": "r²SCAN+rVV10", "program": "dft", "known_error": "In our tests on 74 crystals, 83 quadrupole couplings of various elements lay typically 10% from the measured ones, and within 25% four times in five, though small ones can be far off."}, "notes": ["The gradients are for atoms at rest. Vzz is the tensor's principal value of largest size. A coupling is the size of eQVzz/h, for the isotope's tabulated quadrupole moment Q (Stone, IAEA, INDC(NDS)-0833, 2021). A site's number counts its element's sites in the structure's order.", "Our tests had no ²H, and no ¹⁴N in a molecule. Where water or a CH₃, NH₃ or NH₄ group turns, a measured coupling is an average, and can be far smaller."], "caution": "Some of these results are doubtful; see the notes after them.", "structure": {"cell": {"a": 6.928, "b": 8.071, "c": 13.744, "alpha": 87.82, "beta": 80.59, "gamma": 73.38}, "sites": [["C", "2i", 0.0306, 0.1494, 0.1504], ["C", "2i", 0.0725, 0.2663, 0.0806], ["C", "2i", 0.0832, 0.8431, 0.2014], ["C", "2i", 0.1154, 0.9704, 0.1324], ["C", "2i", 0.1753, 0.6721, 0.1781], ["C", "2i", 0.1951, 0.2108, 0.9893], ["C", "2i", 0.2284, 0.4751, 0.6892], ["C", "2i", 0.2414, 0.9115, 0.0407], ["C", "2i", 0.2446, 0.1726, 0.4713], ["C", "2i", 0.2755, 0.0361, 0.9687], ["C", "2i", 0.2906, -0.0062, 0.4546], ["C", "2i", 0.301, 0.2767, 0.3976], ["C", "2i", 0.301, 0.6278, 0.0859], ["C", "2i", 0.3893, 0.921, 0.3654], ["C", "2i", 0.4068, 0.2116, 0.3018], ["C", "2i", 0.4482, 0.0269, 0.2884], ["C", "2i", 0.4478, 0.0543, 0.8016], ["H", "2i", -0.0115, 0.8838, 0.2724], ["H", "2i", 0.0051, 0.4034, 0.0955], ["H", "2i", 0.0694, 0.8071, 0.7806], ["H", "2i", 0.0875, 0.5826, 0.6945], ["H", "2i", 0.1598, 0.57, 0.2293], ["H", "2i", 0.1644, 0.2282, 0.5421], ["H", "2i", 0.1875, 0.356, 0.6803], ["H", "2i", 0.2226, 0.3057, 0.9348], ["H", "2i", 0.332, 0.4927, 0.6231], ["H", "2i", 0.379, 0.4925, 0.0681], ["H", "2i", 0.4049, 0.539, 0.77], ["H", "2i", 0.4223, 0.7835, 0.352], ["H", "2i", 0.4147, 0.1942, 0.8078], ["H", "2i", 0.4272, 0.8357, 0.8694], ["O", "2i", 0.3199, 0.4595, 0.7752], ["O", "2i", 0.4608, 0.3075, 0.234], ["N", "2i", 0.333, 0.7421, 0.0188], ["N", "2i", 0.3886, 0.9684, 0.8786], ["Cl", "2i", 0.2179, 0.8671, 0.5506], ["Cl", "2i", 0.2505, 0.4956, 0.4206]], "relaxed_in": "r²SCAN+rVV10", "starting_structure": "a measured one from the Crystallography Open Database"}, "values": {"sites": {"C1": {"Vzz_1e21_V_per_m2": 2.73, "asymmetry": 0.29}, "C2": {"Vzz_1e21_V_per_m2": 3.18, "asymmetry": 0.17}, "C3": {"Vzz_1e21_V_per_m2": 3.43, "asymmetry": 0.28}, "C4": {"Vzz_1e21_V_per_m2": 2.8, "asymmetry": 0.13}, "C5": {"Vzz_1e21_V_per_m2": 3.27, "asymmetry": 0.11}, "C6": {"Vzz_1e21_V_per_m2": 2.62, "asymmetry": 0.15}, "C7": {"Vzz_1e21_V_per_m2": 3.55, "asymmetry": 0.13}, "C8": {"Vzz_1e21_V_per_m2": 2.04, "asymmetry": 0.69}, "C9": {"Vzz_1e21_V_per_m2": 2.62, "asymmetry": 0.15}, "C10": {"Vzz_1e21_V_per_m2": -2.79, "asymmetry": 0.13}, "C11": {"Vzz_1e21_V_per_m2": 3.37, "asymmetry": 0.74}, "C12": {"Vzz_1e21_V_per_m2": 3.34, "asymmetry": 0.78}, "C13": {"Vzz_1e21_V_per_m2": 3.47, "asymmetry": 0.52}, "C14": {"Vzz_1e21_V_per_m2": 2.51, "asymmetry": 0.16}, "C15": {"Vzz_1e21_V_per_m2": 2.89, "asymmetry": 0.47}, "C16": {"Vzz_1e21_V_per_m2": 1.19, "asymmetry": 0.38}, "C17": {"Vzz_1e21_V_per_m2": 3.86, "asymmetry": 0.77}, "H1": {"Vzz_1e21_V_per_m2": 2.82, "asymmetry": 0.06, "isotope": "2H", "quadrupole_coupling_size_MHz": 0.195, "highest_NQR_line_MHz": 0.149}, "H2": {"Vzz_1e21_V_per_m2": 2.86, "asymmetry": 0.05, "isotope": "2H", "quadrupole_coupling_size_MHz": 0.198, "highest_NQR_line_MHz": 0.151}, "H3": {"Vzz_1e21_V_per_m2": 2.89, "asymmetry": 0.07, "isotope": "2H", "quadrupole_coupling_size_MHz": 0.2, "highest_NQR_line_MHz": 0.153}, "H4": {"Vzz_1e21_V_per_m2": 2.66, "asymmetry": 0.07, "isotope": "2H", "quadrupole_coupling_size_MHz": 0.184, "highest_NQR_line_MHz": 0.141}, "H5": {"Vzz_1e21_V_per_m2": 2.89, "asymmetry": 0.05, "isotope": "2H", "quadrupole_coupling_size_MHz": 0.2, "highest_NQR_line_MHz": 0.152}, "H6": {"Vzz_1e21_V_per_m2": 2.9, "asymmetry": 0.06, "isotope": "2H", "quadrupole_coupling_size_MHz": 0.2, "highest_NQR_line_MHz": 0.153}, "H7": {"Vzz_1e21_V_per_m2": 2.78, "asymmetry": 0.08, "isotope": "2H", "quadrupole_coupling_size_MHz": 0.192, "highest_NQR_line_MHz": 0.148}, "H8": {"Vzz_1e21_V_per_m2": 2.77, "asymmetry": 0.09, "isotope": "2H", "quadrupole_coupling_size_MHz": 0.191, "highest_NQR_line_MHz": 0.148}, "H9": {"Vzz_1e21_V_per_m2": 2.67, "asymmetry": 0.07, "isotope": "2H", "quadrupole_coupling_size_MHz": 0.185, "highest_NQR_line_MHz": 0.142}, "H10": {"Vzz_1e21_V_per_m2": 2.67, "asymmetry": 0.07, "isotope": "2H", "quadrupole_coupling_size_MHz": 0.185, "highest_NQR_line_MHz": 0.142}, "H11": {"Vzz_1e21_V_per_m2": 3.35, "asymmetry": 0.17, "isotope": "2H", "quadrupole_coupling_size_MHz": 0.231, "highest_NQR_line_MHz": 0.183}, "H12": {"Vzz_1e21_V_per_m2": 2.83, "asymmetry": 0.07, "isotope": "2H", "quadrupole_coupling_size_MHz": 0.195, "highest_NQR_line_MHz": 0.15}, "H13": {"Vzz_1e21_V_per_m2": 2.44, "asymmetry": 0.08, "isotope": "2H", "quadrupole_coupling_size_MHz": 0.169, "highest_NQR_line_MHz": 0.13}, "H14": {"Vzz_1e21_V_per_m2": 2.64, "asymmetry": 0.12, "isotope": "2H", "quadrupole_coupling_size_MHz": 0.182, "highest_NQR_line_MHz": 0.142}, "O1": {"Vzz_1e21_V_per_m2": -16.4, "asymmetry": 0.98, "isotope": "17O", "quadrupole_coupling_size_MHz": 10.1, "highest_NQR_line_MHz": 2.69}, "O2": {"Vzz_1e21_V_per_m2": -14.2, "asymmetry": 0.58, "isotope": "17O", "quadrupole_coupling_size_MHz": 8.77, "highest_NQR_line_MHz": 2.49}, "N1": {"Vzz_1e21_V_per_m2": -9.51, "asymmetry": 0.25, "isotope": "14N", "quadrupole_coupling_size_MHz": 4.7, "highest_NQR_line_MHz": 3.82}, "N2": {"Vzz_1e21_V_per_m2": 3.54, "asymmetry": 0.44, "isotope": "14N", "quadrupole_coupling_size_MHz": 1.75, "highest_NQR_line_MHz": 1.51}, "Cl1": {"Vzz_1e21_V_per_m2": 35.3, "asymmetry": 0.05, "Vzz_axis": "towards a neighbouring C", "isotope": "35Cl", "quadrupole_coupling_size_MHz": 69.7, "highest_NQR_line_MHz": 34.9}, "Cl2": {"Vzz_1e21_V_per_m2": 35.0, "asymmetry": 0.15, "Vzz_axis": "towards a neighbouring C", "isotope": "35Cl", "quadrupole_coupling_size_MHz": 69.2, "highest_NQR_line_MHz": 34.7}}}, "ground_state": {"method": "r²SCAN+rVV10", "program": "dft", "energy_above_hull_meV_per_atom": 284, "magnetic_order": "none"}, "notes_on_the_results": {"notes": ["By Löwdin's projections, Cl1's p orbital along the axis of Vzz holds 1.28 electrons, and the two across it 1.94 each on average; Cl2's p orbital along the axis of Vzz holds 1.28 electrons, and the two across it 1.93 each on average. These counts move charge from anions to cations, so they compare only between sites with like neighbours, and to about 0.03 electron. In our tests such counts followed large changes of a gradient, but not always those of about 10%.", "Where the asymmetry is near 1, Vzz's sign and axis say little.", "The remaining notes are on the crystal's structure and ground state.", "In our tests on crystals of molecules, so narrow a gap in r²SCAN+rVV10 was typically 25 to 40% narrower than HSE06's, which may itself be too narrow."]}, "run_times": {"this_property": ["r²SCAN+rVV10 single point with electric field gradients (74 atoms, 60 k-points): 32 s on 16 vCPUs (AMD EPYC).", "r²SCAN+rVV10 single point (74 atoms, 60 k-points): 32 s on 16 vCPUs (AMD EPYC).", "Together these used 17 vCPU-minutes."]}}